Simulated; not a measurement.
{"formula": "CaCuO2", "space_group": "P4/mmm", "property": "phonon spectrum", "method": {"name": "harmonic phonons by finite displacements in r²SCAN", "program": "The DFT code for the forces and phonopy 4.13 for the interpolation, with our own scripts for the force constants and sums", "known_error": "In our tests of r²SCAN on magnetic insulators, mostly with a U, the highest optical frequency at Γ, without any longitudinal shift, was typically 1% from the measured one and at worst 35% (17 crystals), and the entropy, which lacks the spins' part, up to 22% too low (4)."}, "notes": ["The force constants are from frozen waves at 7 distinct wavevectors, on a superlattice that is at least 9 Å across.", "On a superlattice under 10 Å across the displacements may be off by 5% or more, since it has few of the long waves on which they rest.", "The sums over the modes are given whether or not the crystal survives to each temperature, and leave out anharmonicity, thermal expansion and the spins' part.", "An instability between the calculated wavevectors could be missed, as could a weak one to a uniform strain.", "The Debye temperature is that of a Debye spectrum with the same mean frequency, and can lie far from the usual one, which rests on the sound waves.", "The dispersion's lines are in the reciprocal axes of the conventional cell, and run from Γ up to the wave that doubles the primitive cell. A point with * is interpolated, which is least sure for the lowest branches, and can make a real mode imaginary. On a superlattice under 10 Å across, a low mode with * can be off by half or more, as one was in our test of HfVGe. Without the LO–TO splitting, its longitudinal modes may be too low at ζ = 0, and any interpolated point is less sure.", "The remaining notes are on the crystal's structure and ground state.", "r²SCAN can choose the wrong magnetic order, or give one to a crystal that really has none."], "caution": "Some of these results are doubtful; see the notes after them.", "values": {"has_imaginary_modes": false, "highest_frequency_cm-1": 632, "optical_frequencies_at_gamma_cm-1": [132, 172, 223, 223, 254, 336, 336, 602, 602], "frequencies_at_zone_boundary_cm-1": {"X": [89, 124, 180, 182, 195, 230, 263, 282, 318, 427, 546, 583], "R": [104, 168, 190, 214, 242, 303, 314, 334, 334, 372, 524, 572], "A": [109, 158, 199, 199, 280, 286, 286, 306, 306, 420, 437, 589], "Z": [116, 124, 124, 172, 172, 302, 338, 351, 351, 395, 593, 593], "M": [152, 162, 162, 165, 174, 195, 195, 348, 348, 447, 488, 600]}, "dispersion_cm-1": {"(ζ, 0, 0)": {"ζ = 0": [0, 0, 0, 132, 172, 223, 223, 254, 336, 336, 602, 602], "ζ = 1/8*": [32, 60, 89, 132, 171, 222, 236, 252, 334, 351, 594, 599], "ζ = 1/4*": [59, 113, 131, 169, 171, 217, 246, 263, 329, 384, 576, 592], "ζ = 3/8*": [79, 128, 156, 177, 207, 232, 237, 282, 322, 415, 555, 585], "ζ = 1/2": [89, 124, 180, 182, 195, 230, 263, 282, 318, 427, 546, 583]}, "(ζ, ζ, 0)": {"ζ = 0": [0, 0, 0, 132, 172, 223, 223, 254, 336, 336, 602, 602], "ζ = 1/8*": [46, 63, 132, 134, 170, 229, 237, 250, 326, 371, 567, 615], "ζ = 1/4*": [89, 128, 138, 166, 221, 234, 247, 251, 310, 434, 496, 632], "ζ = 3/8*": [126, 153, 162, 171, 203, 206, 210, 318, 334, 453, 476, 618], "ζ = 1/2": [152, 162, 162, 165, 174, 195, 195, 348, 348, 447, 488, 600]}, "(0, 0, ζ)": {"ζ = 0": [0, 0, 0, 132, 172, 223, 223, 254, 336, 336, 602, 602], "ζ = 1/8*": [38, 38, 78, 177, 191, 216, 216, 288, 339, 339, 598, 598], "ζ = 1/4*": [76, 76, 112, 199, 199, 245, 247, 345, 345, 350, 592, 592], "ζ = 3/8*": [109, 109, 117, 181, 181, 288, 308, 350, 350, 388, 592, 592], "ζ = 1/2": [116, 124, 124, 172, 172, 302, 338, 351, 351, 395, 593, 593]}}, "density_of_states": {"bin_width_cm-1": 40, "percent_of_modes": [0, 1, 5, 9, 16, 15, 10, 12, 8, 3, 4, 4, 2, 2, 4, 5]}, "mean_frequency_cm-1": 293, "mean_frequency_by_element_cm-1": {"Ca": 212, "Cu": 225, "O": 368}, "debye_temperature_of_the_mean_frequency_K": 562, "widest_gap_cm-1": 0, "zero_point_energy_meV_per_atom": 54.5, "vibrational_free_energy_meV_per_atom": {"50 K": 54, "100 K": 53, "200 K": 43, "298 K": 25, "600 K": -70, "1000 K": -252}, "vibrational_entropy_J_per_K_mol_atoms": {"50 K": 0.8, "100 K": 4.7, "200 K": 14.0, "298 K": 21.6, "600 K": 37.4, "1000 K": 49.7}, "isochoric_heat_capacity_J_per_K_mol_atoms": {"50 K": 2.5, "100 K": 9.2, "200 K": 17.4, "298 K": 20.8, "600 K": 23.7, "1000 K": 24.5}, "isochoric_specific_heat_at_298_K_J_per_g_K": 0.613, "mean_on_site_force_constant_N_per_m": {"Ca": 114, "Cu": 240, "O": 148}, "rms_displacement_along_one_axis_at_298_K_Å": {"Ca": 0.077, "Cu": 0.069, "O": 0.087}, "rms_displacement_along_one_axis_at_0_K_Å": {"Ca": 0.047, "Cu": 0.039, "O": 0.06}, "rms_displacement_by_axis_at_298_K_Å": {"Ca": {"c": 0.076, "perpendicular to c": 0.077}, "Cu": {"c": 0.088, "perpendicular to c": 0.057}, "O": {"c": 0.106, "perpendicular to c": 0.076}}}, "measured": ["The measured highest infrared-active phonon that isn't an LO mode is 573 cm⁻¹, at 300 K, by infrared reflectivity, on a film (Dore et al., arXiv:cond-mat/9702235, 1997).", "A measured frequency includes anharmonicity, which a harmonic one leaves out, and a mode that the measurement doesn't see can lie higher.", "Measured on CaCuO2 (infinite-layer, P4/mmm): highest zone-centre phonon 573 cm⁻¹ (film, 300 K, infrared reflectivity)."], "structure": {"cell": {"a": 3.837, "c": 3.162}, "sites": [["Ca", "1a", 0, 0, 0], ["Cu", "1d", 0.5, 0.5, 0.5], ["O", "2e", 0, 0.5, 0.5]], "relaxed_in": "r²SCAN", "starting_structure": "a guess, made by putting other elements into another crystal's structure, and relaxing or resizing it with learned potentials"}, "ground_state": {"method": "r²SCAN", "program": "dft", "energy_above_hull_meV_per_atom": 8, "magnetic_order": "antiferromagnetic"}, "notes_on_the_results": {"notes": ["With so small a gap the electrons are smeared by 0.15 eV, as a metal's are, which can put some of them across it.", "The band gap in r²SCAN is too small for Born charges, so the LO–TO splitting is left out near Γ, and the top of each band of modes may be too low. So may the highest frequency, and any gap between the bands may be too wide or not be real.", "The zone's boundary is listed only where a wave doubles the cell. The softest mode there has 63% of its kinetic energy on O and 37% on Ca, and moves the atoms mostly along c. O moves furthest.", "The spectrum has no gap wider than 6 cm⁻¹.", "The forces are those of its calculated antiferromagnetic order at 0 K.", "The remaining notes are on the crystal's structure and ground state.", "The crystal's relaxation began in space group Cmme with 8 atoms in the primitive cell, and ended within 0.03 Å of the higher symmetry of space group P4/mmm.", "Learned potentials relaxed some other structures of this formula and put them higher, and DFT didn't calculate them, so one may still be lower.", "Without a U, the gap in r²SCAN of a compound with moments on an open d shell can be several times too narrow."]}, "run_times": {"this_property": ["r²SCAN single point, 23 runs (spin-polarised): from 10 s (8 atoms, 1,536 k-points) to 1.8 min (16 atoms, 768 k-points) on 16 vCPUs (AMD EPYC), summing to 20 min.", "phonopy, phonon spectrum and thermal properties from given force constants (4 atoms): 2 s on 4 vCPUs (AMD EPYC).", "phonopy, phonon density of states from given force constants (4 atoms): 2 s on 4 vCPUs (AMD EPYC).", "phonopy, phonon dispersion from given force constants (4 atoms): 2 s on 4 vCPUs (AMD EPYC).", "Together these used 5.4 vCPU-hours."]}}